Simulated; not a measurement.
{"conductor": "ZrN (rock salt)", "boundary": "Σ75 (7-51)[11-2] symmetric tilt boundary", "disorientation_deg": 23.1, "series": ["The resistance of grain boundaries in ZrN (rock salt): symmetric tilt about [11-2]", "The resistance of the Σ75 (7-51)[11-2] symmetric tilt boundary in cubic conductors"], "method": "Landauer transmission at zero bias between two semi-infinite perfect crystals, from plane-wave PAW DFT in our DFT code, in r²SCAN, PBEsol and LAK (the meta-GGA of Lebeda, Aschebrock and Kümmel), all on one structure. The junction's potential comes from a slab of 182 atoms, with about 15 Å or more of each crystal, k-points that span 57 Å or more, Fermi–Dirac occupations at 300 K and no search for lower electronic states. Each crystal's potential comes from a bulk run of its own. The plane waves fade out smoothly around 510 eV in r²SCAN, 480 eV in PBEsol and 570 eV in LAK. The conductance per area, G, is averaged over the electrons' energies at 300 K, with the atoms at rest, and is summed over 321 inequivalent k-points in r²SCAN, which the program refined. With G₁ and G₂ the perfect crystals' ballistic conductances, the specific resistance is 1/G − (1/G₁ + 1/G₂)/2, a formula that takes the arriving electrons' directions to be randomised. 1 fΩ m² is 10⁻¹⁵ Ω m². In r²SCAN, PBEsol and LAK we left out the program's second self-consistent run, at 300 K and on refined k-points.", "structure_found_by": "The clean boundary is flat, ordered and at 0 K. 374 trials on interatomic potentials, ranked by the learned potential PET-MAD, proposed its forms, at the crystal's own composition. r²SCAN relaxed the best in a periodic bicrystal, whose boundaries are about 13 Å apart, and this is the lowest that ended soundly, or the simplest that ties with it. It was then set between two perfect crystals at r²SCAN's lattice, which were held at the offset of that bicrystal's grains, and r²SCAN relaxed the 19 Å between them again, in a slab with about 7 Å or more of each.", "tests": "On 15 ordered grain boundaries in 11 conductors, 25 Å of each crystal in the slab changed the resistance by at most 0.5%. Relaxing a region about 10 Å thicker around each of those boundaries changed its resistance by at most 2%. As a second code, SIESTA with TBtrans repeated 200 of our smaller ordered boundaries in PBEsol, on the same structures and by the same formula. Of those, 95 had a guest, and 183 were drawn at random. It gave no result on 2 more. Our DFT code's whole resistance differed from SIESTA's by a median 1.3%, and by at most 20%.", "lab_check": "We found no usable measurement of the resistance of a boundary or fault in such a compound. On elemental metals' clean boundaries this method missed its lab check, as in earlier studies, since real polycrystals resisted up to several times as much.", "doubts": ["Some of these results are doubtful; see the notes after them."], "results": {"r²SCAN": {"specific_resistance_fOhm_m2": 1.14, "conductance_per_fOhm_m2": 0.4945, "perfect_crystal's_ballistic_conductance_per_fOhm_m2": 1.13, "percent_of_channels_reflected": 56.3, "program's_estimate_of_the_k_sum's_error_in_the_conductance_percent": 0.5}, "PBEsol": {"specific_resistance_fOhm_m2": 1.09, "conductance_per_fOhm_m2": 0.5066, "perfect_crystal's_ballistic_conductance_per_fOhm_m2": 1.13, "percent_of_channels_reflected": 55.3, "program's_estimate_of_the_k_sum's_error_in_the_conductance_percent": 0.6}, "LAK": {"specific_resistance_fOhm_m2": 1.16, "conductance_per_fOhm_m2": 0.4898, "perfect_crystal's_ballistic_conductance_per_fOhm_m2": 1.13, "percent_of_channels_reflected": 56.7, "program's_estimate_of_the_k_sum's_error_in_the_conductance_percent": 0.5}}, "range_across_methods_as_percent_of_their_mean": 5.8, "resistivity_that_one_such_boundary_across_a_line_every_10_nm_would_add_uOhm_cm": {"r²SCAN": 11.4, "PBEsol": 10.9, "LAK": 11.6}, "copper_calculated_likewise": {"boundary": "Σ5 (210)[001] symmetric tilt boundary", "specific_resistance_fOhm_m2": {"r²SCAN": 0.142, "PBEsol": 0.14, "LAK": 0.146}, "this_boundary's_over_that": {"r²SCAN": 8.0, "PBEsol": 7.8, "LAK": 7.9}}, "the_boundary": {"about": "In r²SCAN, for the clean boundary in the periodic bicrystal. A bond joins unlike atoms within 2.87 Å. An atom is disturbed if its neighbours lie, as a root mean square, over a tenth of the shortest bond from their places in either grain.", "lattice_constants_A": [4.586, 4.586, 4.586], "energy_J_m2": 2.146, "excess_volume_A3_per_A2": 0.73, "repeat's_area_A2": 45.5, "the_boundary's_plane_is": "no mirror or glide plane", "disturbed_atoms_per_nm2": 50.5, "net_bonds_missing_per_nm2": 15.4, "shortest_distances_A": {"bicrystal": {"N–N": 2.84, "N–Zr": 2.04, "Zr–Zr": 3.06}, "bulk": {"N–N": 3.24, "N–Zr": 2.29, "Zr–Zr": 3.24}}}, "its_electrons": {"method": "r²SCAN", "percent_reflected_at_0.15_eV_below_the_Fermi_level_at_it_and_0.15_eV_above": [57, 56, 55], "least_and_most_Bader_charge_e": {"between_the_crystals": {"Zr": [1.51, 2.12], "N": [-2.06, -1.73]}, "in_the_lower_crystal": {"Zr": 1.98, "N": -1.98}}}, "structure": {"repeat_in_the_plane_A": [[5.6165, 0.0, 0.0], [-2.8083, 8.1068, 0.0]], "lower_crystal": {"fills_the_heights_below_A": 3.472, "vectors_A": [[-5.6165, 0.0, 0.0], [-2.8083, -8.1068, 0.0], [1.8722, 2.5942, 0.5295]], "atoms_A": [["Zr", 0.913, 1.538, 5.723], ["N", 0.913, 5.429, 6.517]]}, "atoms_between_A": [["Zr", -0.961, 7.372, 3.618], ["N", -0.021, 0.564, 3.864], ["Zr", 3.728, 1.867, 4.145], ["N", 1.854, 3.169, 4.401], ["Zr", -0.017, 4.464, 4.673], ["N", -1.892, 5.751, 4.921], ["Zr", 1.861, 7.056, 5.183], ["N", 2.789, 0.249, 5.452], ["Zr", 0.908, 1.551, 5.688], ["N", -0.943, 2.857, 6.001], ["Zr", 2.794, 4.134, 6.251], ["N", 0.924, 5.433, 6.513], ["Zr", -0.952, 6.73, 6.78], ["N", 2.775, 8.011, 7.007], ["Zr", 3.719, 1.228, 7.299], ["N", 1.859, 2.53, 7.593], ["Zr", -0.007, 3.827, 7.872], ["N", 3.736, 5.1, 8.15], ["Zr", 1.866, 6.373, 8.385], ["N", -0.019, 7.681, 8.607], ["Zr", 0.899, 0.878, 8.823], ["N", 4.672, 2.249, 9.194], ["Zr", 2.777, 3.513, 9.561], ["N", 0.942, 4.791, 9.781], ["Zr", -0.884, 6.084, 10.01], ["N", 2.805, 7.345, 10.193], ["Zr", 3.721, 0.6, 10.395], ["N", 1.815, 1.855, 10.571], ["Zr", -0.087, 3.143, 11.068], ["N", 3.805, 4.534, 11.393], ["Zr", 1.983, 5.798, 11.657], ["N", 0.04, 7.073, 11.827], ["Zr", 1.003, 0.307, 11.948], ["N", 4.779, 1.466, 12.032], ["N", 2.004, 1.398, 13.423], ["Zr", 3.832, 0.177, 13.453], ["N", 2.871, 7.017, 13.505], ["Zr", -0.967, 5.715, 13.541], ["Zr", 2.885, 2.944, 14.426], ["N", 4.663, 1.7, 14.87], ["Zr", 0.944, 0.443, 15.008], ["N", 0.011, 7.203, 15.182], ["Zr", 1.961, 5.925, 15.368], ["N", 3.825, 4.661, 15.591], ["Zr", -0.024, 3.34, 15.984], ["N", 1.919, 2.067, 16.248], ["Zr", 3.743, 0.708, 16.596], ["N", 2.826, 7.511, 16.799], ["Zr", -0.907, 6.194, 16.977], ["N", 0.966, 4.963, 17.297], ["Zr", 2.835, 3.69, 17.526], ["N", 4.708, 2.368, 17.838], ["Zr", 0.971, 1.072, 18.123], ["N", 0.008, 7.835, 18.397], ["Zr", 1.896, 6.565, 18.627], ["N", 3.775, 5.288, 18.886], ["Zr", 0.021, 3.986, 19.17], ["N", 1.907, 2.698, 19.411], ["Zr", 3.777, 1.4, 19.723], ["N", 0.02, 0.082, 19.964], ["Zr", -0.909, 6.904, 20.231], ["N", 0.956, 5.599, 20.493], ["Zr", 2.834, 4.302, 20.745], ["N", -0.904, 3.017, 21.02], ["Zr", 0.956, 1.71, 21.28], ["N", 2.835, 0.416, 21.545], ["Zr", 1.896, 7.215, 21.807], ["N", -1.853, 5.915, 22.078]], "upper_crystal": {"fills_the_heights_above_A": 22.209, "vectors_A": [[5.6165, 0.0, 0.0], [2.8083, 8.1068, 0.0], [-1.8722, -2.5942, 0.5295]], "atoms_A": [["Zr", 1.895, 6.569, 18.635], ["N", 1.895, 2.678, 19.429]]}}, "notes_on_the_results": {"doubts": ["In the transmission's longer slab r²SCAN leaves a force of 0.26 eV/Å on a relaxed atom."]}, "run_times": ["r²SCAN relaxation between two leads, in our DFT code (120 atoms): 16 s on one H100.", "r²SCAN transmission in our DFT code (182 atoms): 2,348 s on 32 vCPUs (AMD EPYC 9755).", "PBEsol transmission in our DFT code (182 atoms): 1,735 s on 32 vCPUs (Intel Xeon).", "LAK transmission in our DFT code (182 atoms): 164 s on one H100."]}